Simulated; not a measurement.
{"formula": "SmPtSi", "space_group": "I4_1md", "property": "electric field gradients and quadrupole couplings", "method": {"name": "r²SCAN", "program": "our DFT code", "known_error": "These runs use's own PAW data, which differ from the ground state's."}, "notes": ["The gradients are for atoms at rest. Vzz is the tensor's principal value of largest size.", "Spin–orbit coupling is left out, which can move the gradients at and beside Pt. In our tests it moved some heavy elements' by next to nothing, and Bi's in Bi₂Se₃ by over half.", "We haven't compared a gradient at Pt with measurement, so the known error doesn't cover it.", "In our tests on five metals of lanthanides with 4f in the core, each relaxed in both codes, our DFT code's and VASP's gradients at atoms other than the lanthanide and Pt differed by up to a quarter, and small ones and their asymmetries by more.", "The remaining notes are on the crystal's structure and ground state.", "Sm is calculated as trivalent, with its 4f electrons held in the core, so their moment and levels are left out. Its PAW file is pslibrary's, regenerated with an added f projector that was set by agreement with VASP.", "The ground state's values with spin–orbit coupling are our DFT code's without it, plus the changes that VASP finds in r²SCAN, since our DFT code can't add it with our PAW files that hold 4f electrons in the core."], "caution": "Some of these results are doubtful; see the notes after them.", "structure": {"cell": {"a": 4.168, "c": 14.339}, "sites": [["Sm", "4a", 0, 0, 0], ["Pt", "4a", 0, 0, 0.4124], ["Si", "4a", 0, 0, 0.5803]], "relaxed_in": "r²SCAN", "starting_structure": "a calculated one from the Materials Project"}, "values": {"sites": {"Sm": {"Vzz_1e21_V_per_m2": null}, "Pt": {"Vzz_1e21_V_per_m2": 37.0, "asymmetry": 0.12, "Vzz_axis": "at right angles to c"}, "Si": {"Vzz_1e21_V_per_m2": 1.99, "asymmetry": 0.39}}}, "ground_state": {"method": "r²SCAN", "program": "our DFT code", "energy_above_hull_meV_per_atom": 0, "magnetic_order_without_4f_moments": "none"}, "notes_on_the_results": {"notes": ["In 10²¹ V/m², Vzz comes out as +2.55 (asymmetry 0.77) at Sm. That isn't given as a value, since the 4f electrons are frozen as a round shell, which leaves out their own gradient.", "Among the atoms of Pt, Vzz lies along 2 different directions.", "By Löwdin's projections in our DFT code, Pt's d orbitals hold 8.99 electrons, and dxy + dx²−y² − (dxz + dyz)/2 − dz² is −0.15, with z along the axis of Vzz. These counts move charge from anions to cations, so they compare only between sites with like neighbours, and to about 0.03 electron. A positive imbalance makes Vzz more positive, but uneven p orbitals, which aren't counted, often outweigh it.", "The gradient at Pt is what is left of large parts that cancel.", "At Si, a coarser mesh of k-points may change the gradient by up to a quarter, or by 0.04 × 10²¹ V/m² where it is small."]}, "run_times": {"this_property": ["Our DFT code, r²SCAN single point with electric field gradients (6 atoms, 3,200 k-points): 1.8 min on 4 vCPUs (Intel Xeon).", "Our DFT code, r²SCAN single point with electric field gradients on a coarser k-mesh as a check (6 atoms, 1,728 k-points): 26 s on 4 vCPUs (Intel Xeon).", "Our DFT code, r²SCAN single point (6 atoms, 800 k-points): 25 s on 4 vCPUs (Intel Xeon).", "Together these used 11 vCPU-minutes."]}}